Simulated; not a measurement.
{"material": "amorphous Si₅₄La₄₀B₆ oxide", "nominal_atomic_percent": {"B": 2.17, "La": 14.44, "O": 63.9, "Si": 19.49}, "how_its_cells_were_made": "The learned potential PET-MAD-S 1.6 cooled 6 melts of about 97 atoms (starting temperature 4200 to 4500 K) at 110 to 120 K/ps, with its pressure corrected to DFT's, to 45% of their starting temperature, and then to 300 K in a few ps. VASP, in r²SCAN+rVV10 without spin, then relaxed each glass's atoms and volume at 0 K. Springs kept the hot anions from pairing. So fast a quench leaves more disorder than a real glass has, and the composition may really crystallise or unmix.", "cell": "Number 1 of 6. One cell's values scatter about the glass's.", "atoms_in_the_cell": {"B": 2, "La": 14, "O": 62, "Si": 19}, "structure": {"method": "A learned potential's quench, last relaxed in r²SCAN+rVV10 by our DFT code.", "cubic_cell_side_angstrom": 11.141, "positions_angstrom": {"B": [[9.7, 9.94, 5.96], [8.79, 4.21, 8.4]], "La": [[7.71, 2.93, 0.36], [1.55, 10.65, 3.89], [2.71, 8.73, 0.72], [10.51, 5.47, 6.21], [5.36, 7.36, 9.4], [1.81, 8.55, 7.85], [7.87, 10.22, 9.41], [2.63, 1.78, 8.49], [3.97, 4.44, 1.94], [0.64, 1.8, 1.02], [2.88, 4.94, 6.0], [6.38, 3.23, 7.44], [8.68, 8.81, 3.44], [1.58, 5.69, 10.08]], "O": [[9.83, 10.32, 10.62], [4.23, 6.88, 4.73], [7.29, 8.28, 10.72], [6.82, 9.78, 1.76], [4.2, 0.62, 4.67], [10.15, 1.88, 6.18], [8.27, 1.2, 7.99], [6.08, 5.54, 3.57], [6.77, 11.05, 4.67], [8.46, 9.28, 5.91], [8.49, 1.84, 4.29], [3.69, 4.83, 10.75], [4.98, 7.94, 0.73], [2.57, 1.01, 2.31], [1.24, 6.36, 7.37], [1.02, 3.48, 6.12], [5.42, 9.96, 9.4], [1.06, 3.17, 10.02], [0.68, 10.4, 1.39], [1.53, 0.86, 5.9], [9.85, 8.74, 1.66], [10.2, 4.2, 8.66], [6.95, 7.23, 5.48], [4.09, 2.55, 6.54], [4.22, 8.48, 7.58], [2.99, 8.81, 3.08], [0.09, 1.89, 3.96], [4.66, 10.99, 1.18], [9.31, 7.16, 7.01], [10.95, 1.52, 8.52], [3.59, 3.35, 4.12], [5.47, 5.12, 8.76], [7.0, 0.66, 11.12], [10.41, 10.0, 4.83], [4.96, 9.25, 4.74], [2.9, 7.51, 9.74], [2.38, 8.83, 5.51], [1.57, 3.92, 1.83], [5.36, 10.84, 6.89], [3.06, 10.65, 8.27], [4.6, 2.43, 1.18], [5.41, 5.04, 6.05], [7.11, 8.3, 7.97], [9.44, 6.63, 4.08], [2.69, 1.09, 10.89], [8.44, 4.42, 7.11], [9.57, 2.38, 2.0], [9.81, 2.44, 10.67], [9.89, 4.09, 4.05], [0.58, 8.41, 10.81], [6.73, 1.21, 2.42], [2.94, 4.36, 8.39], [7.17, 7.31, 2.07], [6.18, 4.95, 1.0], [8.34, 4.96, 2.23], [7.9, 3.89, 9.36], [10.79, 5.64, 1.98], [2.15, 6.38, 1.44], [10.05, 10.54, 7.18], [1.46, 5.6, 4.0], [6.01, 2.42, 4.76], [4.77, 2.7, 9.26]], "Si": [[10.75, 9.45, 0.49], [6.51, 8.35, 0.96], [9.76, 1.01, 7.48], [9.65, 5.41, 3.08], [5.29, 10.7, 5.29], [4.27, 4.24, 9.37], [3.58, 8.38, 4.52], [6.26, 0.11, 1.27], [5.75, 6.21, 5.04], [9.76, 2.53, 3.56], [10.74, 2.86, 9.46], [4.54, 10.0, 8.07], [3.63, 1.15, 1.07], [7.93, 7.89, 6.69], [0.53, 2.05, 5.59], [6.91, 5.71, 2.18], [1.23, 5.42, 2.41], [7.0, 1.37, 4.01], [4.34, 2.25, 4.98]]}}, "density": {"method": "The volume that VASP's r²SCAN+rVV10 gave after the learned potential's quench.", "known_error": "It was 4% from the measured density (root mean square) in 45 oxide glasses and dense films.", "g_per_cm3": 4.19}, "thermal_conductivity": {"method": "Calculated by the harmonic theory of Allen and Feldman, in r²SCAN+rVV10 without spin, by our plane-wave PAW DFT code. That relaxed the cell's atoms again at its volume, to 0.003 eV/Å, and found its force constants by perturbation theory, at 500 eV and Γ. They were interpolated to 4×4×4 wavevectors, with the long-ranged forces of the Born charges. A mode's diffusivity sums its couplings to the others by the heat flux, and we gave that sum's delta function a Gaussian's standard deviation of 1.3 meV, which is four spacings of the lower half of the modes. The modes have Bose–Einstein statistics, and the structure is frozen at every temperature. Anharmonicity, the long free paths of sound waves, any electrons' heat and a film's interfaces are left out.", "known_error": "It usually reads low, and it failed its check on films. For about 55 bulk oxide glasses at room temperature, it gave a median 0.8 of the measured value, and 0.65 to 1.1 for eight in ten. About a quarter of those were measured as diffusivities, which we multiplied by our own heat capacities. For 19 oxide and nitride films the median was 0.8 too, but that range was 0.5 to 1.6, and it predicted the changes between one laboratory's films no better than assuming none. In–Zn and In–Ga–Zn oxides read 0.45 to 0.75, and no oxide of Hf or Zr could be checked. Other temperatures are nearly unchecked, and the cold values can be much lower still, as Si₃N₄'s was at 100 K.", "cautions": ["Some of these results are doubtful; see the notes after them."], "at_300_k_w_per_m_k": 0.641, "along_x_y_and_z_at_300_k_w_per_m_k": [0.657, 0.625, 0.641], "by_temperature_w_per_m_k": {"100 K": 0.375, "150 K": 0.484, "200 K": 0.555, "250 K": 0.605, "300 K": 0.641, "400 K": 0.689, "500 K": 0.719, "600 K": 0.738}, "notes_on_the_results": {"cautions": ["In this cell, some interpolated modes away from Γ are imaginary, and are left out."]}}, "dielectric_response": {"method": "Perturbation theory in r²SCAN+rVV10 by our DFT code, on a shifted 2×2×2 mesh, with the ions' part from the harmonic modes at Γ. One soft mode can dominate that part in a cell.", "known_error": "These weren't themselves checked against measurements. In 356 oxide cells both constants were a median 2% above those of a method in VASP, whose static constant erred by about 25% against measured oxides. That one was 1.6 to 1.8 times too high for five of nine films with much La or Zr, and only 0.4 to 0.6 of the four highest measured constants, those of Nb₂O₅, SrTa₂O₆, LaLuO₃ and a bismuth borate.", "electronic_dielectric_constant": 3.06, "static_dielectric_constant": 12.5, "mean_born_charges_e": {"B": 2.11, "La": 3.98, "O": -1.95, "Si": 3.2}}, "run_times": ["r²SCAN+rVV10 relaxation, perturbation theory with a field and Allen–Feldman sums in our DFT code (97 atoms): 463 s on 16 vCPUs (AMD EPYC)."]}